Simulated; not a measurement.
{"material": "amorphous SiO₂/largely crystalline HfO₂ with an oxide layer of 75% Y and 25% Mg", "family": "dipole layers between amorphous silica and largely crystalline hafnia", "design": {"dopant": "Mg", "codopant": "Y", "share": 75}, "added_cations_1e14_per_cm2": {"Mg": 1.81, "Y": 5.44}, "method": "Learned potentials made this structure. NEP89 quenched the two films, and PET-MAD relaxed them, and then, with every mass set to 25 u, melted the middle of the stack at 5000 K, held it at 3200 K for 4.5 ps, cooled it to 1400 K in 9 ps and then to 100 K, and relaxed it. r²SCAN at 500 eV (PAW, Γ point, dipole correction) then relaxed it for up to 12 steps, towards 0.12 eV/Å. Atoms tagged 0 stayed where the potentials put them, and those tagged 2 moved as one body. The undoped stacks' and crystalline oxides' values were calculated beforehand in the DFT code, with the same PAW files. A threshold shift is the vacuum step of a blank, which is the same stack with a layer of HfO₂, less this stack's.", "check_against_measurements": "This method missed its check: for six elements, differences between mean shifts were 0.32 V off, where 0.25 was allowed and predicting no change gives 0.44. That supports a large change's direction, and not its size. The other quantities are unchecked. Measured with Y alone, in other stacks: −0.14 V for 0.1 nm of its oxide, and −0.22 V for 0.7 nm (Zheng et al., IEEE Transactions on Electron Devices, 2022).", "limits": "There is no silicon channel, gate metal or fixed charge, and the layer was put at the interface by hand. The potentials have no explicit long-range electrostatics. PET-MAD's energies favour large dipoles more than r²SCAN's do, so it probably exaggerates differences between layers. The slab's free faces can set its gap. The melt's height is fixed by an assumed volume for each oxide, which the added thickness mostly repeats.", "note": "This is one small glass. Its step scatters from glass to glass by 0.6 to 1.2 V, depending on the layer, so only the mean of many is a prediction. A state's shares are as the DFT code divides it among the atoms, and another division would give other shares.", "zero_of_the_shifts": "The blank only adds HfO₂ to HfO₂, which should shift nothing, yet its vacuum step lies 0.26 ± 0.05 V from that of the stack with no layer, for an unknown cause. So the zero of these shifts is unsure by about that much, and those from the blank were mostly more negative than the measured ones.", "threshold_shift_of_all_cells_V": {"mean": -0.417, "standard_error": 0.074, "cells": 127, "mean_from_the_stack_with_no_layer": -0.151}, "r2SCAN": {"vacuum_step_hafnia_less_silica_eV": 0.662, "slab_gap_eV": 3.09, "highest_filled_state_shares": {"O": 0.94, "Si": 0.0, "Hf": 0.06, "Y": 0.0, "Mg": 0.0}, "lowest_empty_state_shares": {"O": 0.64, "Si": 0.34, "Hf": 0.0, "Y": 0.02, "Mg": 0.0}, "threshold_shift_V": -1.753, "largest_force_left_eV_per_angstrom": 0.135, "dopants": {"Mg": {"effective_coordination_number": 4.6, "oxygen_bond_angstrom": 2.037, "share_of_its_oxygens_on_Si": 0.6, "share_of_its_oxygens_on_Hf": 0.6}, "Y": {"effective_coordination_number": 5.16, "oxygen_bond_angstrom": 2.25, "share_of_its_oxygens_on_Si": 0.5, "share_of_its_oxygens_on_Hf": 0.46}}, "Si_O_Si_bridges": 40, "oxygens_on_one_Si": 15, "O_O_bonds": 0}, "structure_from_the_learned_potentials": {"cell_angstrom": [10.5, 10.5, 29.0], "elements": "O O O Si O O Si Si O O O O O O Si O O Si Si O O O Si O O Si Si Si Si O O O Si Si O O O O O O O O O Si O Si O O O O O O Si Si Si O Si O Si O Si O O Si O Si Si O O O O O O O Hf Hf O O O Hf O O O Hf O Hf Hf O O O O Hf O Hf O O Hf O Hf O Hf O O Hf O Hf O O O O O O Hf O O O O Hf Hf Hf O O O O O Hf O Hf O O O Hf Hf Hf O O Hf O Hf O O O O O O O Y Y O O Y Y O O Y O Mg Y O O O O Mg", "tags": "0101010001001100011110011111000000101000011100110011001110000000111100112121111221111222211111112111122221221222211122112221111212112112212211211111111111111111111", "positions_angstrom": [[1.491, 1.993, 8.802], [3.47, 1.193, 14.858], [9.067, 2.102, 5.297], [2.582, 7.542, 11.639], [9.126, 8.83, 7.454], [10.482, 4.217, 13.087], [10.117, 4.784, 8.178], [3.852, 3.66, 6.466], [1.049, 8.034, 7.521], [5.071, 8.504, 10.251], [8.272, 7.332, 5.454], [5.706, 0.946, 8.024], [7.389, 2.039, 9.864], [0.26, 10.189, 8.902], [5.2, 6.271, 7.08], [8.322, 10.027, 5.259], [3.523, 3.583, 8.026], [0.583, 0.989, 9.788], [2.717, 6.847, 15.908], [8.344, 3.774, 11.53], [6.827, 8.724, 12.045], [2.605, 4.09, 5.553], [10.39, 8.672, 8.457], [1.131, 6.748, 11.774], [9.091, 6.399, 11.795], [8.516, 2.206, 11.045], [6.049, 9.718, 10.984], [8.552, 5.17, 10.722], [1.323, 4.971, 5.928], [8.034, 4.657, 5.65], [4.728, 7.453, 6.074], [4.507, 6.543, 8.528], [7.152, 0.854, 8.775], [3.943, 8.838, 6.37], [2.634, 7.775, 10.034], [4.949, 4.838, 6.376], [9.863, 4.884, 9.754], [9.481, 3.463, 7.474], [6.614, 1.457, 5.578], [8.233, 0.871, 7.556], [0.058, 4.29, 5.188], [7.084, 10.035, 9.724], [1.272, 0.451, 11.152], [3.976, 7.951, 9.174], [1.112, 4.947, 7.556], [1.286, 8.006, 5.908], [9.885, 1.968, 10.183], [3.634, 3.336, 13.454], [4.82, 10.1, 5.943], [6.773, 6.34, 7.341], [7.156, 5.729, 10.257], [10.105, 7.792, 9.782], [9.26, 3.594, 5.857], [5.319, 1.043, 6.433], [2.417, 3.273, 9.134], [3.697, 6.524, 12.138], [3.14, 2.794, 14.919], [9.29, 6.03, 7.539], [9.034, 8.709, 5.83], [0.013, 8.662, 5.18], [8.076, 6.075, 6.457], [2.578, 8.879, 5.52], [1.52, 6.485, 5.431], [8.101, 0.973, 5.933], [2.393, 8.944, 12.416], [1.1, 9.942, 12.443], [10.233, 7.495, 11.362], [0.899, 0.233, 13.788], [3.565, 8.89, 7.949], [4.25, 2.17, 6.037], [5.981, 3.094, 14.649], [5.309, 0.429, 11.669], [6.956, 5.297, 23.113], [9.304, 1.29, 18.399], [4.244, 5.534, 23.213], [4.083, 10.425, 19.305], [4.765, 1.942, 18.977], [1.541, 3.109, 14.956], [8.704, 3.35, 15.134], [4.36, 1.632, 23.253], [8.268, 0.183, 23.255], [0.27, 7.26, 19.99], [2.063, 5.938, 14.698], [8.747, 7.403, 19.691], [6.212, 10.475, 19.63], [7.025, 7.225, 22.427], [1.462, 3.49, 21.644], [5.322, 7.247, 23.646], [0.042, 3.415, 23.232], [8.525, 8.855, 18.348], [2.412, 8.445, 15.826], [5.52, 5.019, 15.227], [1.914, 6.105, 17.252], [9.167, 10.118, 16.894], [8.241, 1.282, 20.893], [2.017, 3.606, 19.544], [9.618, 9.005, 23.048], [2.592, 6.302, 20.187], [4.622, 6.536, 19.619], [6.665, 7.088, 19.294], [0.746, 1.812, 18.572], [8.084, 7.983, 23.82], [8.371, 6.108, 21.282], [9.234, 5.034, 22.807], [5.751, 1.881, 21.82], [3.643, 3.288, 18.186], [2.774, 2.041, 22.171], [4.954, 5.322, 21.398], [4.076, 10.247, 17.31], [2.39, 4.947, 22.65], [3.039, 10.424, 23.412], [8.543, 8.938, 21.338], [6.446, 3.803, 21.665], [9.325, 5.824, 18.549], [3.461, 9.589, 21.114], [4.537, 5.048, 18.422], [10.317, 6.694, 23.293], [4.233, 8.861, 22.882], [2.504, 10.423, 16.192], [7.254, 1.904, 15.633], [4.691, 3.582, 23.727], [5.552, 10.442, 23.373], [8.079, 3.222, 22.711], [6.425, 0.48, 14.405], [0.16, 3.774, 17.745], [8.694, 4.559, 17.116], [7.182, 0.412, 17.188], [9.445, 1.726, 22.59], [7.107, 5.463, 16.217], [0.266, 0.277, 23.2], [7.128, 3.543, 19.916], [7.345, 1.7, 19.013], [6.888, 0.042, 21.747], [0.917, 5.595, 18.999], [8.644, 1.314, 12.372], [2.937, 7.275, 23.108], [1.747, 0.145, 21.679], [6.461, 5.752, 13.562], [1.354, 6.752, 21.901], [5.858, 8.696, 21.48], [0.359, 1.81, 21.004], [0.18, 4.989, 21.135], [0.896, 8.721, 22.016], [2.094, 0.562, 19.629], [9.794, 5.6, 15.783], [8.396, 8.817, 15.568], [5.92, 6.706, 11.751], [8.04, 9.848, 13.732], [3.877, 3.688, 16.108], [0.68, 0.054, 17.111], [2.037, 4.735, 12.807], [10.238, 2.196, 13.963], [7.35, 2.995, 17.39], [2.362, 3.972, 10.499], [8.73, 5.243, 14.026], [10.244, 8.916, 12.184], [5.064, 1.478, 13.408], [6.343, 8.827, 17.814], [4.319, 6.56, 15.865], [4.414, 8.37, 18.87], [9.005, 0.841, 15.203], [2.336, 1.938, 17.318], [1.01, 4.735, 15.975]]}, "structure_after_r2SCAN": {"cell_angstrom": [10.5, 10.5, 29.0], "elements": "O O O Si O O Si Si O O O O O O Si O O Si Si O O O Si O O Si Si Si Si O O O Si Si O O O O O O O O O Si O Si O O O O O O Si Si Si O Si O Si O Si O O Si O Si Si O O O O O O O Hf Hf O O O Hf O O O Hf O Hf Hf O O O O Hf O Hf O O Hf O Hf O Hf O O Hf O Hf O O O O O O Hf O O O O Hf Hf Hf O O O O O Hf O Hf O O O Hf Hf Hf O O Hf O Hf O O O O O O O Y Y O O Y Y O O Y O Mg Y O O O O Mg", "tags": "0101010001001100011110011111000000101000011100110011001110000000111100112121111221111222211111112111122221221222211122112221111212112112212211211111111111111111111", "positions_angstrom": [[1.491, 1.993, 8.802], [3.762, 0.985, 14.536], [9.067, 2.102, 5.297], [2.623, 7.362, 11.538], [9.126, 8.83, 7.454], [10.603, 3.903, 12.861], [10.117, 4.784, 8.178], [3.852, 3.66, 6.466], [1.049, 8.034, 7.521], [5.066, 8.473, 10.198], [8.272, 7.332, 5.454], [5.706, 0.946, 8.024], [7.391, 2.02, 9.865], [0.294, 10.173, 8.91], [5.2, 6.271, 7.08], [8.322, 10.027, 5.259], [3.523, 3.583, 8.026], [0.596, 0.972, 9.801], [2.965, 6.61, 15.658], [8.347, 3.736, 11.504], [6.904, 8.587, 11.887], [2.605, 4.09, 5.553], [10.39, 8.672, 8.457], [1.169, 6.61, 11.71], [9.14, 6.329, 11.782], [8.542, 2.165, 11.031], [6.128, 9.612, 10.871], [8.596, 5.126, 10.698], [1.323, 4.971, 5.928], [8.034, 4.657, 5.65], [4.728, 7.453, 6.074], [4.507, 6.543, 8.528], [7.152, 0.854, 8.775], [3.943, 8.838, 6.37], [2.601, 7.664, 9.944], [4.949, 4.838, 6.376], [9.918, 4.85, 9.751], [9.481, 3.463, 7.474], [6.614, 1.457, 5.578], [8.233, 0.871, 7.556], [0.058, 4.29, 5.188], [7.149, 9.963, 9.61], [1.26, 0.44, 11.195], [3.961, 7.933, 9.158], [1.112, 4.947, 7.556], [1.286, 8.006, 5.908], [9.892, 1.957, 10.127], [3.92, 3.186, 13.208], [4.82, 10.1, 5.943], [6.773, 6.34, 7.341], [7.236, 5.687, 10.148], [10.117, 7.766, 9.771], [9.26, 3.594, 5.857], [5.319, 1.043, 6.433], [2.436, 3.243, 9.126], [3.767, 6.358, 11.962], [3.409, 2.566, 14.635], [9.29, 6.03, 7.539], [9.034, 8.709, 5.83], [0.013, 8.662, 5.18], [8.076, 6.075, 6.457], [2.578, 8.879, 5.52], [1.52, 6.485, 5.431], [8.101, 0.973, 5.933], [2.529, 8.803, 12.254], [1.261, 9.795, 12.406], [10.296, 7.403, 11.338], [1.244, 0.002, 13.808], [3.565, 8.89, 7.949], [4.25, 2.17, 6.037], [6.362, 2.888, 14.348], [5.428, 0.366, 11.497], [7.41, 4.889, 22.775], [9.631, 1.024, 18.035], [4.698, 5.126, 22.875], [4.518, 9.97, 18.943], [5.212, 1.566, 18.637], [1.819, 2.919, 14.642], [9.046, 2.966, 15.035], [4.814, 1.223, 22.914], [8.722, -0.226, 22.917], [0.701, 6.877, 19.686], [2.256, 5.731, 14.467], [9.18, 7.046, 19.392], [6.596, 10.079, 19.335], [7.479, 6.816, 22.088], [1.915, 3.082, 21.306], [5.776, 6.839, 23.308], [0.495, 3.006, 22.894], [8.977, 8.543, 18.084], [2.639, 8.191, 15.533], [5.763, 4.741, 15.072], [2.234, 5.829, 16.981], [9.486, 9.877, 16.693], [8.661, 0.891, 20.539], [2.446, 3.202, 19.22], [10.072, 8.596, 22.71], [3.045, 5.881, 19.851], [5.068, 6.144, 19.263], [7.122, 6.675, 18.914], [1.128, 1.446, 18.292], [8.538, 7.574, 23.481], [8.825, 5.699, 20.944], [9.688, 4.626, 22.468], [6.205, 1.473, 21.481], [4.04, 2.899, 17.897], [3.228, 1.633, 21.832], [5.408, 4.913, 21.06], [4.37, 9.928, 16.951], [2.843, 4.539, 22.312], [3.492, 10.015, 23.074], [8.997, 8.53, 20.999], [6.9, 3.395, 21.326], [9.738, 5.47, 18.259], [3.894, 9.158, 20.76], [4.97, 4.663, 18.04], [10.771, 6.286, 22.954], [4.687, 8.453, 22.544], [2.796, 10.181, 15.867], [7.517, 1.596, 15.402], [5.145, 3.173, 23.389], [6.006, 10.034, 23.034], [8.533, 2.813, 22.373], [6.579, 0.218, 14.221], [0.523, 3.43, 17.47], [8.992, 4.176, 16.942], [7.502, 0.111, 16.948], [9.899, 1.318, 22.251], [7.435, 5.13, 15.945], [0.72, -0.132, 22.862], [7.616, 3.218, 19.584], [7.622, 1.339, 18.732], [7.342, -0.367, 21.408], [1.308, 5.21, 18.725], [8.696, 1.217, 12.299], [3.391, 6.866, 22.77], [2.201, -0.263, 21.341], [6.604, 5.559, 13.387], [1.807, 6.344, 21.563], [6.312, 8.287, 21.141], [0.79, 1.412, 20.644], [0.632, 4.578, 20.79], [1.349, 8.312, 21.677], [2.542, 0.182, 19.279], [10.02, 5.256, 15.558], [8.305, 8.504, 15.513], [5.966, 6.567, 11.681], [8.12, 9.486, 13.634], [4.181, 3.403, 15.829], [1.0, -0.235, 16.858], [2.162, 4.496, 12.693], [10.481, 1.913, 13.788], [7.522, 2.683, 17.119], [2.411, 3.963, 10.467], [8.827, 4.863, 13.896], [10.365, 8.817, 12.181], [5.349, 1.367, 13.202], [6.842, 8.366, 17.365], [4.567, 6.314, 15.574], [4.865, 7.952, 18.453], [9.239, 0.437, 14.916], [2.681, 1.632, 16.977], [1.264, 4.484, 15.761]]}, "run_times": ["melt and quench of 2 cells with the learned potential PET-MAD, 64 runs (163 atoms): 2,088 to 6,359 s each on 4 vCPUs (AMD EPYC, Intel Xeon).", "r²SCAN relaxation, 127 runs (163 atoms): 118 to 863 s each on 16 vCPUs (AMD EPYC, Intel Xeon).", "HSE06 single point, 4 runs (163 atoms): 732 to 803 s each on 16 vCPUs (AMD EPYC, Intel Xeon)."]}